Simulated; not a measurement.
{"formula": "Sr2IrZn", "space_group": "R3m", "property": "orbital make-up of the electronic states", "method": {"name": "r²SCAN+rVV10, with Löwdin's projections of the states", "program": "our DFT code", "known_error": "In our tests on 61 crystals, our DFT code and VASP agreed within 0.05 eV on a centre and 1 point on a share nine times in ten, but another choice of orbitals often changes a share by 10 to 60% of itself, and typically moves a centre by 0.1 eV, or by 0.3 for an early metal's d and 0.7 for a metal's p."}, "notes": ["Our DFT code projects the states on free atoms' orbitals, made orthogonal by Löwdin's method, and our own script averages over energy, so counts and shares are approximate.", "A shell's centre is the mean energy of the middle 80% of its filled states, over all its element's atoms, and its marks are the means around their 10% and 90% points. Its count includes its share of the bonds, so a formally empty shell has one too.", "In our tests against measurement (in arXiv:1505.05245 and arXiv:2007.11150), r²SCAN put the d states of Zn and Cd 1.6 to 3.2 eV too high.", "Energies are from the Fermi level, and states are counted down to −12 eV, or −17 for Zn 3d. A shell may have gaps between its marks, so its centre is a mean and needn't be a level. Weight in a distant band can pull a mark far out, and the centre too.", "Densities of states are of both spins, and are converged to about 5%, except beside narrow peaks and in dips. Those at the Fermi level are averaged over about 0.1 eV, so beside a steep edge they take in its tail.", "The rest of the states lies in shells that aren't named, such as most elements' outer s, or in no orbital, as between the atoms. Most metals' empty p shells aren't projected on, so their neighbours' counts and shares take in part of that weight.", "The empty d shell of Sr is projected on for the shares, and not for the counts.", "The d shell of Sr is wide enough to take in part of the neighbours' states, so its weight at the Fermi level can be too high.", "These states are calculated without spin–orbit coupling, which would split Ir 5d."], "values": {"filled_shells": {"Ir 5d": {"electrons_per_atom": 8.8, "centre_eV": -2.04, "lower_mark_eV": -3.4, "upper_mark_eV": -1.2}, "Zn 3d": {"electrons_per_atom": 10.0, "centre_eV": -7.25, "lower_mark_eV": -7.4, "upper_mark_eV": -7.1}}, "states_at_the_fermi_level_per_eV_per_atom": 0.83, "mean_states_per_eV_per_atom_in_ranges_from_the_fermi_level": {"−1.5 to 0 eV": 0.55, "−0.3 to 0 eV": 0.59, "0 to 0.3 eV": 0.68, "0 to 1.5 eV": 0.77}, "shares_at_the_fermi_level_percent": {"Sr 4d": 43, "Ir 5d": 21, "Zn 3d": 1, "the rest": 35}, "states_at_the_fermi_level_per_eV_per_atom_of_its_element": {"Sr 4d": 0.71, "Ir 5d": 0.69, "Zn 3d": 0.026}}, "structure": {"cell": {"a": 4.321, "c": 23.703}, "sites": [["Sr", "3a", 0, 0, 0], ["Sr", "3a", 0, 0, 0.1671], ["Ir", "3a", 0, 0, 0.4168], ["Zn", "3a", 0, 0, 0.7503]], "relaxed_in": "r²SCAN+rVV10", "starting_structure": "a calculated one from the Open Quantum Materials Database"}, "ground_state": {"method": "r²SCAN+rVV10", "program": "our DFT code", "energy_above_hull_meV_per_atom": 0, "magnetic_order": "none"}, "notes_on_the_results": {"notes": ["Within 1.5 eV of the Fermi level the density of states, per eV and atom and averaged over about 0.1 eV, is highest (1.18) at +1.05 eV. Within 1.5 eV of the Fermi level it is lowest (0.11) at −0.60 eV."]}, "run_times": {"this_property": ["Our DFT code, r²SCAN+rVV10 single point with density of states, 2 runs (4 atoms, 10×10×10 k-mesh, 18×18×18 k-mesh for the density of states): 31 to 33 s each on 16 vCPUs (AMD EPYC).", "Of these, the runs added for the analysis of the shells (methods run: r²SCAN+rVV10) used 8.8 vCPU-minutes.", "Of these, the runs added for the analysis of the Fermi level (methods run: r²SCAN+rVV10) used 8.3 vCPU-minutes.", "A calculation may also rest on runs that weren't added for it."]}}